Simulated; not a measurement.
{"formula": "C14H18Cl2CrN2", "space_group": "P-1", "property": "relaxed structure and formation energy", "method": {"name": "r²SCAN+rVV10", "program": "dft", "known_error": "On molecular and organic crystals with hydrogen in our tests, none with a Hubbard U, it put 14 formation energies 0.1 eV per atom below their measured enthalpies, and made volumes 5% too small, on average. Its competing phases and elements may have used any of our builds. Put on one zero, their energies agreed within 0.13 meV per atom in nine of ten, but about one magnetic run in fifty ended in another state."}, "notes": ["The hull is built from a list of measured and predicted phases of these elements, in the same method. Most of those were relaxed by a learned potential and then loosely by DFT, which in a few left the potential's cell as it was.", "In our tests the cohesive energies of 22 transition metals missed by 0.4 eV per atom on average, and a compound carries its elements' errors in proportion.", "The formation energy leaves out zero-point energy, which matters with so much hydrogen.", "The cohesive energy is relative to free atoms, and not to free molecules.", "An organic compound can lie far above the hull and still keep, since its bonds change only over high barriers.", "The groups are judged by their atoms' distances, and leave out bonds to metals.", "A label such as H1 counts that element's sites, in the structure's order.", "Our list of phases has no other structure of this formula, so none was compared.", "Without a U, the gap in r²SCAN+rVV10 of a compound with moments on an open d shell can be several times too narrow.", "r²SCAN+rVV10 can choose the wrong magnetic order, or give one to a crystal that really has none."], "caution": "Some of these results are doubtful; see the notes after them.", "structure": {"cell": {"a": 7.701, "b": 7.515, "c": 7.814, "alpha": 115.39, "beta": 112.55, "gamma": 94.75}, "sites": [["N", "2i", 0.2792, 0.1092, 0.2619], ["H", "2i", 0.0479, 0.2386, 0.4658], ["H", "2i", 0.0732, 0.3771, 0.337], ["H", "2i", 0.1944, 0.6558, 0.2709], ["H", "2i", 0.2049, 0.4954, 0.6189], ["H", "2i", 0.2584, 0.7111, 0.0026], ["H", "2i", 0.2748, 0.9638, 0.6206], ["H", "2i", 0.2944, 0.8691, 0.8966], ["H", "2i", 0.4621, 0.5081, 0.2276], ["H", "2i", 0.4925, 0.7895, 0.0222], ["Cr", "1a", 0, 0, 0], ["C", "2i", 0.152, 0.3505, 0.4697], ["C", "2i", 0.3191, 0.2713, 0.4517], ["C", "2i", 0.3427, 0.7217, 0.4025], ["C", "2i", 0.3643, 0.8381, 0.0278], ["C", "2i", 0.3861, 0.8918, 0.5964], ["C", "2i", 0.4224, 0.0254, 0.238], ["C", "2i", 0.4923, 0.6406, 0.3777], ["Cl", "2i", 0.1129, 0.2069, 0.8883]], "relaxed_in": "r²SCAN+rVV10", "before_relaxation": {"source": "a measured one from the Crystallography Open Database", "space_group": "P-1", "cell": {"a": 7.712, "b": 7.889, "c": 8.04, "alpha": 116.84, "beta": 112.57, "gamma": 93.81}, "sites": [["N", "2i", 0.2812, 0.1037, 0.2599], ["H", "2i", 0.0639, 0.2485, 0.455], ["H", "2i", 0.099, 0.3773, 0.3601], ["H", "2i", 0.2099, 0.6779, 0.3033], ["H", "2i", 0.2105, 0.4664, 0.6063], ["H", "2i", 0.2635, 0.7317, 0.0057], ["H", "2i", 0.2892, 0.9632, 0.6223], ["H", "2i", 0.3073, 0.8624, 0.916], ["H", "2i", 0.4571, 0.5374, 0.2583], ["H", "2i", 0.475, 0.7873, 0.0267], ["Cr", "1a", 0, 0, 0], ["C", "2i", 0.1602, 0.3465, 0.4692], ["C", "2i", 0.326, 0.2653, 0.448], ["C", "2i", 0.3394, 0.7345, 0.4132], ["C", "2i", 0.3618, 0.8336, 0.0277], ["C", "2i", 0.3862, 0.9025, 0.6027], ["C", "2i", 0.4231, 0.0184, 0.2357], ["C", "2i", 0.4856, 0.6507, 0.3871], ["Cl", "2i", 0.1146, 0.2044, 0.9033]]}}, "values": {"formation_energy_eV_per_atom": -0.212, "energy_above_hull_meV_per_atom": 133, "cohesive_energy_eV_per_atom": 4.7, "band_gap_eV": 2.32, "gap_is_direct": false, "least_direct_gap_eV": 2.45, "density_g_per_cm3": 1.55, "volume_Å3_per_atom": 9.74, "magnetic_order": "ferromagnetic", "kind_of_order_is_decided_in_this_method": false, "net_moment_μB_per_formula_unit": 4.0, "covalent_groups_of_non_metals_per_formula_unit": {"C7H9N": 2}, "dimensions_of_bonding": 0, "is_polar": false, "nearest_neighbours_Å": {"H–C": 1.08, "N–C": 1.35, "N–Cr": 2.09, "Cr–Cl": 2.34}, "neighbours": {"N": "2 C at 1.35 Å (120° apart) and 1 Cr at 2.09 Å", "H1, H2, H3, H4, H5, H6, H7, H8 and H9": "1 C at 1.08 to 1.10 Å", "Cr": "2 N at 2.09 Å (180° apart) and 2 Cl at 2.34 Å [CrN₂Cl₂ square]", "C1 and C4": "3 H at 1.09 to 1.10 Å and 1 C at 1.49 Å", "C2 and C6": "1 N at 1.35 Å and 2 C at 1.39 to 1.49 Å", "C3, C5 and C7": "1 H at 1.08 Å and 2 C at 1.39 Å (C–C–C 119°)", "Cl": "1 Cr at 2.34 Å"}, "lowest_mixture_of_other_formulas": [{"formula": "CH4", "space_group": "I-43m", "share_of_atoms": 0.439, "formation_energy_eV_per_atom": -0.258, "structure_is_from": "the Materials Project"}, {"formula": "C", "share_of_atoms": 0.29}, {"formula": "Cr(NH3)3Cl3", "space_group": "P-1", "share_of_atoms": 0.24, "formation_energy_eV_per_atom": -0.815, "structure_is_by_analogy": true}, {"formula": "CrN", "space_group": "Fm-3m", "share_of_atoms": 0.018, "formation_energy_eV_per_atom": -0.933, "structure_is_from": "the Materials Project"}, {"formula": "CrCl3", "space_group": "R-3", "share_of_atoms": 0.012, "formation_energy_eV_per_atom": -1.594, "structure_is_from": "the Materials Project"}], "energy_above_that_mixture_meV_per_atom": 133}, "measured": ["Measured at 203 K: a = 7.712 Å, b = 7.889 Å, c = 8.040 Å, α = 116.84°, β = 112.57° and γ = 93.81° (Gibson et al., Dalton Transactions, 2003; COD 7013484). The relaxed volume is 6.5% smaller. In the measured cell, the relaxed fractional coordinates put every atom but H within 0.13 Å of its measured place, and every H within 0.27 Å. A measured place of H is often rough, above all where it was found with X-rays, which hardly see H and put it too near the atom that it is bonded to.", "Measured: volume 10.42 Å³/atom (203 K, diffraction)."], "notes_on_the_results": {"notes": ["DFT reaches this structure both by itself and after a learned potential has taken the relaxation's first steps. No distortion of lower symmetry was looked for, except any that an order of spins or orbitals brings, so the crystal may be unstable against one.", "Another state ties with parallel spins, which are shown by convention.", "Its volume ends 7% smaller than in the measured structure from which it began. The calculation leaves out thermal and zero-point expansion.", "The strongest bonds, judged by their lengths, form separate CrC₁₄N₂H₁₈Cl₂ groups, and the shortest contact between those is H–H at 2.42 Å. Between atoms other than H it is C–C at 3.18 Å.", "The formation energy is relative to N₂ molecules, H₂ molecules, antiferromagnetic bcc Cr, graphite and Cl₂ molecules.", "The magnetic order is undecided, since the lowest states are too close to rank with confidence. The spins lie 7.5 Å or more apart and hardly couple, so they would be paramagnetic at all but the lowest temperatures.", "The gap depends on the order: in r²SCAN+rVV10 and on the same k-points, another state, with opposed spins and no net moment, has a gap that is 0.11 eV wider.", "The band gap runs from the top of the valence bands at the zone-boundary point k = (0, 0.5, −0.5) in the majority spin to the bottom of the conduction bands at the zone-boundary point k = (0.5, −0.5, 0) in the other. The least direct gap within one spin lies at the zone-boundary point k = (0, 0.5, 0). Here k is in the reciprocal axes of the conventional cell."]}, "run_times": {"relaxation_and_ground_state": ["The learned potential PET-OMat, first guess at the structure, which DFT may not use (37 atoms): 37 s on 4 vCPUs (AMD EPYC).", "r²SCAN+rVV10 single point, 16 runs: from 7 s (37 atoms, 24 k-points, spin-polarised, light settings) to 57 s (37 atoms, 144 k-points, spin-polarised) on 16 vCPUs (AMD EPYC), summing to 3.9 min.", "r²SCAN+rVV10 relaxation, 8 runs (spin-polarised): from 11 s (37 atoms, 3×3×3 k-mesh, 2 steps) to 96 s (37 atoms, 144 k-points, 7 steps) on 16 vCPUs (AMD EPYC), summing to 5.4 min.", "r²SCAN+rVV10 single point with band energies, 3 runs (37 atoms, 144 k-points, spin-polarised): from 25 s (bands at 15 k-points) to 37 s (bands at 126 k-points) on 16 vCPUs (AMD EPYC), summing to 97 s.", "Together these used 2.9 vCPU-hours."]}}